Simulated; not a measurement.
{"series": "Loss of C2H4 from MH2(C2H4) as a neutral molecule, in the gas", "what_changes": "the central atom, M", "about": "These values are gathered from the members' own records, and the series may have further members that aren't given here. A pair of members is compared in the methods that have both. The methods disagree on it if two put it in opposite orders, each by more than any stated margin, and it's otherwise too close to tell if one is within that margin. Signs are counted likewise. A percentage is null where the mean size is within the margin. Agreement between methods doesn't show that they're right.", "quantities": [{"quantity": "the reaction's enthalpy at 298 K, in kJ/mol", "methods_and_checks": ["Single points, in Gaussian bases, on PBE0-D3(BJ) structures, with shared vibrational and spin–orbit terms. CCSD(T) is in a triple-zeta basis, with MP2's correction to quadruple zeta. A member may never have been made. The check that follows covers only the members that are marked as within it. On 25 measured binding enthalpies of neutral ligands (mostly CO on transition metals, and amines and ethers on group 13), ωB97M-V is off by a mean of 13 kJ/mol (12%), and misses the marks that were set beforehand."], "members": [{"member": "SiH2(C2H4)", "ωB97M-V": 191.2, "PBE0-D3(BJ)": 218.3, "r²SCAN-D4": 220.8, "ωB97M(2)": 192.5, "CCSD(T)": 184.6}, {"member": "GeH2(C2H4)", "ωB97M-V": 66.7, "PBE0-D3(BJ)": 93.9, "r²SCAN-D4": 103.4, "ωB97M(2)": 74.0, "CCSD(T)": 74.1}, {"member": "SnH2(C2H4)", "ωB97M-V": 51.0, "PBE0-D3(BJ)": 65.1, "r²SCAN-D4": 70.6, "ωB97M(2)": 54.0, "CCSD(T)": 50.4}], "agreement": {"margin": 4.0, "all methods": {"on_each_member's_sign": {"agree": 3, "disagree": 0}, "on_each_pair's_order": {"agree": 3, "disagree": 0}}, "PBE0-D3(BJ) against ωB97M-V": {"on_each_member's_sign": {"agree": 3, "disagree": 0}, "on_each_pair's_order": {"agree": 3, "disagree": 0}, "mean_difference": 22.8, "mean_absolute_difference_as_percent_of_the_mean_size": 22.1, "mean_absolute_difference_in_changes_between_members_as_percent_of_their_mean_size": 9.3}, "r²SCAN-D4 against ωB97M-V": {"on_each_member's_sign": {"agree": 3, "disagree": 0}, "on_each_pair's_order": {"agree": 3, "disagree": 0}, "mean_difference": 28.6, "mean_absolute_difference_as_percent_of_the_mean_size": 27.8, "mean_absolute_difference_in_changes_between_members_as_percent_of_their_mean_size": 12.2}, "ωB97M(2) against ωB97M-V": {"on_each_member's_sign": {"agree": 3, "disagree": 0}, "on_each_pair's_order": {"agree": 3, "disagree": 0}, "mean_difference": 3.87, "mean_absolute_difference_as_percent_of_the_mean_size": 3.8, "mean_absolute_difference_in_changes_between_members_as_percent_of_their_mean_size": 4.3}, "CCSD(T) against ωB97M-V": {"on_each_member's_sign": {"agree": 3, "disagree": 0}, "on_each_pair's_order": {"agree": 3, "disagree": 0}, "mean_difference": 0.0667, "mean_absolute_difference_as_percent_of_the_mean_size": 4.7, "mean_absolute_difference_in_changes_between_members_as_percent_of_their_mean_size": 10.0}}}]}